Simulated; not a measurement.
{"formula": "MnAlO(PO4)", "space_group": "P2_1/c", "property": "magnetic ground state among collinear orders", "method": {"name": "r²SCAN+U (U = 1.7 eV on Mn)", "program": "dft", "known_error": "On oxides and halides with a U in our tests, it told rightly whether a magnet has a net moment or is an antiferromagnet in 158 of 184, missed measured ordered moments by 0.3 μB on average, and gave an order to 10 of 11 that really have none. Its competing phases and elements may have used one too. Put on one zero, their energies agreed within 0.13 meV per atom in nine of ten, but about one magnetic run in fifty ended in another state."}, "notes": ["The moments are spins alone, and a site's is that within a sphere whose radius is about 0.4 of its atom's shortest bond.", "A label such as O2 counts that element's sites, in the structure's order.", "In our tests on oxides of divalent Mn or Ni, the gap in r²SCAN with a U was mostly too narrow, by up to 1.8 eV."], "caution": "Some of these results are doubtful; see the notes after them.", "structure": {"cell": {"a": 7.203, "b": 10.587, "c": 5.548, "beta": 97.37}, "sites": [["Mn", "4e", 0.0172, 0.1446, 0.1201], ["Al", "4e", 0.3586, 0.1739, 0.5715], ["P", "4e", 0.2256, 0.5955, 0.9237], ["O", "4e", 0.092, 0.6801, 0.0472], ["O", "4e", 0.1247, 0.5448, 0.6819], ["O", "4e", 0.2689, 0.2319, 0.2857], ["O", "4e", 0.2852, 0.0157, 0.5945], ["O", "4e", 0.3968, 0.6729, 0.8767]], "relaxed_in": "r²SCAN+U (U = 1.7 eV on Mn)", "starting_structure": "a guess, made by putting other elements into another crystal's structure, and relaxing or resizing it with learned potentials"}, "values": {"magnetic_order": "antiferromagnetic", "kind_of_order_is_decided_in_this_method": true, "net_moment_μB_per_formula_unit": 0.0, "site_moments_μB": {"Mn": [4.23, -4.23], "O2": [0.04, -0.04]}, "list_of_orders": [{"order": "spins opposed in none of the Mn–Mn pairs at 3.33 Å, all at 3.56 Å and all at 7.20 Å", "energy_meV_per_magnetic_atom": -5.1}, {"order": "the ground state's order (spins opposed in none of the Mn–Mn pairs at 3.33 Å, all at 3.56 Å and none at 7.20 Å)", "energy_meV_per_magnetic_atom": -5.1}, {"order": "spins opposed in all of the Mn–Mn pairs at 3.33 Å, all at 3.56 Å and none at 7.20 Å", "energy_meV_per_magnetic_atom": -4.2}, {"order": "spins opposed in all of the Mn–Mn pairs at 3.33 Å, all at 3.56 Å and all at 7.20 Å", "energy_meV_per_magnetic_atom": -4.2}, {"order": "parallel spins", "energy_meV_per_magnetic_atom": 0}]}, "ground_state": {"method": "r²SCAN+U", "program": "dft", "energy_above_hull_meV_per_atom": 0}, "notes_on_the_results": {"notes": ["By their coarse meshes of k-points, the list's energies can be several meV off.", "Spins are parallel out to 3.33 Å, and opposed in all of the Mn–Mn pairs at 3.56 Å. The spins form (010) layers 2.2 to 3.1 Å apart, two up and two down.", "This is the lowest state found from 13 collinear starts. The list's distances and energies, per Mn, are from rougher runs with fewer k-points, on the structure relaxed from parallel spins. With the full k-points, and relaxed only where that promised a gain, this state lies 5.1 meV per Mn below parallel spins. Relaxing this order promised next to no gain, so its structure is the one to which the parallel start relaxed. The list leaves out further states, from −3.6 up."]}}